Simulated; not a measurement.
{"material": "amorphous BeO on monolayer MoTe₂", "family": "amorphous insulators on monolayer channels", "design": {"channel": "MoTe2", "host": "Be", "guest": null, "share": 0.2, "nitrogen": 0}, "what": "one periodic stack of amorphous BeO and monolayer MoTe₂, with two interfaces", "formula": "Be104Mo12H8O108Te24", "method": "A stack is periodic, with one perfect trigonal prismatic sheet of 12 formula units between the two faces of a film of the insulator. The film was melted and quenched alone by the learned potential PET-MAD, with every mass set to 25 u, and four hydrogens on each face, which extra anions balance (two H₂O in an oxide). Restraints kept it within 21 Å, the anions apart, and each hydrogen on an anion near its face. That potential, with D3's dispersion, laid the sheet on the film and set the stack's height. Then r²SCAN+rVV10 relaxed its atoms for up to about eight steps at Γ, and r²SCAN at one other k-point lined up the sheet and the film's middle by the potentials at their atoms. The insulator's edges are medians over 6 cells of the glass alone, which PET-MAD quenched and r²SCAN relaxed. They are from PBE0 with 1/ε∞ of exact exchange, in one snapshot of PET-MAD's zero-point and 300 K vibrations. The sheet is cut from the 2H crystal, as r²SCAN+rVV10 relaxes that. Its edges are the free sheet's in HSE06, each moved as spin–orbit coupling moves r²SCAN's. The code is our DFT code, but for the crystal, the spin–orbit shifts and the glass's ε∞, which are VASP's.", "check_against_measurements": {"summary": "This method failed its check, against 20 barriers for holes by photoemission on MoS₂ and WS₂ of one or more layers. A change of insulator was 1.31 eV off (root mean square), where 0.5 was allowed and predicting no change gives 1.28. The values were 1.0 eV off, and the worst, one each of TiO₂ and ZnO, 2.5 eV. Three changes of channel on silica were 0.95 eV off, against 0.57. Six conduction edges by internal photoemission were from 0.4 eV too low to 1.4 eV too high. These figures are from before hydrogen was tethered to the anions in the melt. The channel's gap, which the barrier for electrons subtracts, is unchecked, as are the density, the permittivity and the bonds.", "properties": {}}, "caveats": ["The barriers rest on the dipoles of the film's faces, which the potential and the assumed amount of hydrogen set, and the standard errors leave that out. The potential feels no long-range field, and nothing keeps a film unpolarised. So a stack's barriers are for the film's middle, between faces whose own can differ by 2 eV. An insulator that is grown on a sheet may meet it quite differently, and its screening of the sheet's gap isn't included.", "A stack has a gap if r²SCAN gives it over 0.3 eV at its one k-point. The others are averaged in, and the mean is unsound if they are the majority.", "By our own rule, a cell is partly crystallised if its cations' strongest Bragg peak is over half a perfect crystal's. Glassy ones have 0.15 to 0.4 of it, and some lie between.", "The hybrid's gaps of these glasses can miss those of real films by about 2 eV either way. Silica's is 9.9 eV against a measured 8.9 (Afanas'ev and Stesmans, 2000).", "The quick quench leaves defects in some films, such as molecules of water, or silicon with under four anions."], "this_stack": {"electron_barrier_ev": 3.806, "hole_barrier_ev": 3.156, "r2scan_gap_at_one_k_point_ev": 1.509}, "mean_of_all_stacks": {"electron_barrier_ev": 3.506, "hole_barrier_ev": 3.456, "percent_with_a_gap": 100.0}, "partly_crystallised": false, "strongest_bragg_peak_of_the_cations": 0.127, "closest_pair_across_without_hydrogen": {"atoms": "Te–Be", "angstrom": 2.52}, "hydrogens_on_no_anion": 0, "oxygens_with_two_or_more_hydrogens": 1, "quench_ps": 15.0, "structure_from_learned_potential": {"lattice_angstrom": [[12.271, 0.0, 0.0], [-6.135, 10.627, 0.0], [0.0, 0.0, 24.372]], "sites_fractional": [["Mo", 0.1731, 0.7246, 0.065], ["Te", 0.8449, 0.3941, 0.9949], ["Te", 0.8442, 0.3945, 0.1412], ["Mo", 0.3413, 0.0644, 0.0652], ["Te", 0.0073, 0.7244, 0.9913], ["Te", 0.0116, 0.7292, 0.1402], ["Mo", 0.1757, 0.2274, 0.0653], ["Te", 0.8419, 0.8933, 0.9917], ["Te", 0.8466, 0.8976, 0.138], ["Mo", 0.3434, 0.5626, 0.0668], ["Te", 0.0095, 0.2288, 0.9918], ["Te", 0.0095, 0.2265, 0.1397], ["Mo", 0.5128, 0.8947, 0.0655], ["Te", 0.1759, 0.5586, 0.9919], ["Te", 0.1766, 0.5626, 0.1408], ["Mo", 0.5083, 0.3953, 0.0685], ["Te", 0.1753, 0.0613, 0.9906], ["Te", 0.1752, 0.0615, 0.139], ["Mo", 0.6756, 0.73, 0.0674], ["Te", 0.3444, 0.3956, 0.9929], ["Te", 0.3397, 0.3937, 0.1406], ["Mo", 0.8431, 0.062, 0.0652], ["Te", 0.51, 0.7274, 0.9925], ["Te", 0.5092, 0.7292, 0.1412], ["Mo", 0.6764, 0.2277, 0.068], ["Te", 0.3428, 0.8947, 0.9922], ["Te", 0.3428, 0.8955, 0.1342], ["Mo", 0.8444, 0.5619, 0.0677], ["Te", 0.5111, 0.2316, 0.995], ["Te", 0.5074, 0.2266, 0.1411], ["Mo", 0.0109, 0.8938, 0.0649], ["Te", 0.6755, 0.5624, 0.9965], ["Te", 0.6768, 0.5628, 0.1415], ["Mo", 0.0116, 0.3948, 0.0673], ["Te", 0.6766, 0.0633, 0.9922], ["Te", 0.677, 0.0601, 0.1402], ["O", 0.2149, 0.7312, 0.7972], ["Be", 0.803, 0.7772, 0.845], ["O", 0.9137, 0.9003, 0.8232], ["Be", 0.2049, 0.6023, 0.7893], ["Be", 0.7059, 0.0483, 0.4526], ["O", 0.369, 0.1516, 0.3149], ["O", 0.9287, 0.5518, 0.3695], ["Be", 0.361, 0.4672, 0.5691], ["O", 0.8359, 0.9783, 0.6472], ["Be", 0.0444, 0.8616, 0.6222], ["Be", 0.1219, 0.0987, 0.6193], ["O", 0.9068, 0.2698, 0.8103], ["Be", 0.0347, 0.9277, 0.3638], ["O", 0.8952, 0.7789, 0.6116], ["Be", 0.8704, 0.1566, 0.4985], ["O", 0.3338, 0.7902, 0.2561], ["Be", 0.3706, 0.9212, 0.4932], ["Be", 0.1354, 0.7904, 0.8], ["Be", 0.1377, 0.2185, 0.424], ["O", 0.909, 0.8946, 0.5184], ["Be", 0.9507, 0.2259, 0.3403], ["Be", 0.7999, 0.306, 0.4686], ["Be", 0.6294, 0.2305, 0.6337], ["Be", 0.4265, 0.0435, 0.7126], ["O", 0.755, 0.7919, 0.2654], ["O", 0.1555, 0.637, 0.5968], ["O", 0.4132, 0.3559, 0.775], ["O", 0.7797, 0.3055, 0.4021], ["O", 0.083, 0.9794, 0.6624], ["O", 0.3933, 0.2614, 0.6825], ["O", 0.1571, 0.3519, 0.4526], ["Be", 0.0274, 0.3187, 0.4252], ["Be", 0.2631, 0.6991, 0.548], ["O", 0.5931, 0.9072, 0.291], ["Be", 0.1011, 0.0957, 0.7066], ["Be", 0.478, 0.1056, 0.5626], ["Be", 0.9511, 0.4311, 0.7948], ["Be", 0.7149, 0.993, 0.349], ["Be", 0.4968, 0.9279, 0.4002], ["O", 0.9972, 0.1778, 0.3925], ["Be", 0.9096, 0.4199, 0.3802], ["Be", 0.6001, 0.5146, 0.4117], ["O", 0.4286, 0.9343, 0.7436], ["Be", 0.2146, 0.6957, 0.2888], ["O", 0.7416, 0.1219, 0.6052], ["Be", 0.4423, 0.4035, 0.7097], ["O", 0.4418, 0.0254, 0.2644], ["O", 0.1685, 0.7162, 0.4083], ["O", 0.5266, 0.1515, 0.6732], ["O", 0.0665, 0.7609, 0.6619], ["Be", 0.9894, 0.3661, 0.7011], ["Be", 0.4325, 0.4072, 0.4778], ["O", 0.5917, 0.4833, 0.4833], ["Be", 0.8612, 0.7845, 0.301], ["Be", 0.7446, 0.4108, 0.834], ["O", 0.2632, 0.4368, 0.3441], ["O", 0.8088, 0.6606, 0.8668], ["Be", 0.9183, 0.6419, 0.844], ["O", 0.0255, 0.4218, 0.5719], ["Be", 0.2686, 0.9965, 0.6062], ["Be", 0.0722, 0.1427, 0.5242], ["Be", 0.1603, 0.9096, 0.6931], ["Be", 0.1649, 0.7125, 0.6503], ["O", 0.7049, 0.4221, 0.8956], ["Be", 0.9415, 0.0482, 0.4247], ["O", 0.3494, 0.0309, 0.4625], ["O", 0.4344, 0.6313, 0.8604], ["Be", 0.5305, 0.4687, 0.6123], ["O", 0.3719, 0.1292, 0.5852], ["O", 0.8128, 0.017, 0.4662], ["Be", 0.5614, 0.6532, 0.6633], ["O", 0.8021, 0.6422, 0.5136], ["O", 0.309, 0.4036, 0.7044], ["O", 0.7785, 0.0112, 0.8048], ["Be", 0.5325, 0.3994, 0.8113], ["Be", 0.7035, 0.5974, 0.6811], ["Be", 0.7905, 0.8943, 0.5002], ["Be", 0.3082, 0.576, 0.3522], ["O", 0.4023, 0.8882, 0.3535], ["Be", 0.8825, 0.5633, 0.5121], ["O", 0.172, 0.143, 0.562], ["Be", 0.4473, 0.8925, 0.2936], ["Be", 0.365, 0.2155, 0.744], ["O", 0.3012, 0.9997, 0.6683], ["Be", 0.5368, 0.9721, 0.7828], ["O", 0.1002, 0.8871, 0.4722], ["O", 0.8058, 0.5554, 0.6781], ["O", 0.4703, 0.9802, 0.5451], ["O", 0.0098, 0.3813, 0.3708], ["O", 0.6491, 0.4637, 0.5911], ["Be", 0.2446, 0.0359, 0.7824], ["O", 0.5576, 0.258, 0.4382], ["O", 0.1101, 0.728, 0.3041], ["Be", 0.2132, 0.9753, 0.4373], ["O", 0.636, 0.0214, 0.3988], ["O", 0.1778, 0.9969, 0.3785], ["Be", 0.68, 0.6516, 0.4818], ["O", 0.4004, 0.65, 0.4013], ["Be", 0.5488, 0.1842, 0.7986], ["O", 0.1183, 0.4513, 0.676], ["Be", 0.8216, 0.8419, 0.6482], ["O", 0.9742, 0.0664, 0.7378], ["O", 0.3975, 0.7411, 0.5708], ["O", 0.6738, 0.7622, 0.5124], ["O", 0.4051, 0.1233, 0.7696], ["Be", 0.9104, 0.0973, 0.6882], ["Be", 0.1312, 0.427, 0.3268], ["O", 0.9333, 0.3071, 0.4747], ["Be", 0.7768, 0.7858, 0.3862], ["O", 0.3665, 0.4759, 0.5064], ["O", 0.5322, 0.8594, 0.8148], ["Be", 0.3204, 0.0455, 0.2747], ["O", 0.7118, 0.7275, 0.6759], ["O", 0.6351, 0.1167, 0.795], ["O", 0.5554, 0.5103, 0.6794], ["O", 0.0988, 0.472, 0.8053], ["Be", 0.0555, 0.3298, 0.8102], ["O", 0.1474, 0.2014, 0.6596], ["O", 0.0462, 0.3007, 0.289], ["O", 0.0661, 0.0939, 0.4647], ["O", 0.2798, 0.5058, 0.608], ["Be", 0.069, 0.6575, 0.3605], ["Be", 0.1473, 0.6702, 0.4712], ["O", 0.1855, 0.8981, 0.7559], ["O", 0.6153, 0.2099, 0.3355], ["Be", 0.3227, 0.9016, 0.2369], ["Be", 0.4093, 0.1576, 0.6511], ["O", 0.9066, 0.2236, 0.6836], ["Be", 0.6516, 0.3948, 0.4566], ["O", 0.9291, 0.9104, 0.4072], ["O", 0.5668, 0.5096, 0.8525], ["Be", 0.8292, 0.4413, 0.6968], ["O", 0.2145, 0.1365, 0.7499], ["Be", 0.8917, 0.9952, 0.7878], ["Be", 0.5604, 0.6322, 0.8516], ["Be", 0.1036, 0.8428, 0.2849], ["Be", 0.3223, 0.2228, 0.553], ["O", 0.1615, 0.0388, 0.8362], ["Be", 0.7789, 0.1431, 0.8021], ["O", 0.2509, 0.2348, 0.3862], ["Be", 0.325, 0.3768, 0.3752], ["O", 0.5247, 0.6154, 0.5946], ["Be", 0.6896, 0.5411, 0.8833], ["O", 0.6265, 0.8839, 0.5833], ["Be", 0.2694, 0.1346, 0.3594], ["O", 0.9027, 0.5604, 0.5887], ["O", 0.6174, 0.3376, 0.8018], ["Be", 0.4985, 0.8786, 0.5701], ["O", 0.8844, 0.5051, 0.8252], ["O", 0.7268, 0.1496, 0.496], ["O", 0.8037, 0.1358, 0.3319], ["Be", 0.239, 0.4513, 0.6687], ["Be", 0.7194, 0.1831, 0.359], ["Be", 0.4917, 0.1395, 0.3086], ["Be", 0.5966, 0.7478, 0.5629], ["Be", 0.6494, 0.7984, 0.3079], ["Be", 0.6441, 0.3022, 0.3854], ["Be", 0.77, 0.466, 0.6157], ["O", 0.1602, 0.2837, 0.805], ["Be", 0.2772, 0.3517, 0.7656], ["O", 0.7682, 0.3394, 0.6479], ["Be", 0.2532, 0.4767, 0.4796], ["Be", 0.9235, 0.6616, 0.6374], ["O", 0.0188, 0.5985, 0.5012], ["O", 0.6087, 0.2138, 0.5711], ["Be", 0.1375, 0.4966, 0.6126], ["O", 0.2652, 0.738, 0.6924], ["O", 0.6865, 0.4601, 0.3919], ["Be", 0.0085, 0.9387, 0.4698], ["Be", 0.6885, 0.4959, 0.5307], ["Be", 0.6659, 0.8833, 0.8232], ["O", 0.9771, 0.186, 0.5407], ["Be", 0.1549, 0.1501, 0.805], ["Be", 0.4042, 0.6477, 0.6133], ["O", 0.2026, 0.5832, 0.3194], ["Be", 0.4268, 0.1831, 0.4632], ["O", 0.5385, 0.6582, 0.3224], ["O", 0.0038, 0.8783, 0.3028], ["Be", 0.0064, 0.324, 0.5312], ["Be", 0.5095, 0.6188, 0.3891], ["Be", 0.3034, 0.8115, 0.3965], ["Be", 0.36, 0.6939, 0.7097], ["O", 0.4877, 0.1302, 0.8687], ["O", 0.3805, 0.3617, 0.5975], ["O", 0.4563, 0.4638, 0.4024], ["O", 0.0352, 0.776, 0.8392], ["Be", 0.8654, 0.7686, 0.5472], ["Be", 0.1502, 0.8526, 0.5219], ["Be", 0.2888, 0.8227, 0.7454], ["O", 0.7672, 0.4223, 0.4957], ["O", 0.6541, 0.6658, 0.4188], ["Be", 0.3628, 0.697, 0.4514], ["O", 0.2458, 0.6064, 0.4876], ["O", 0.2144, 0.933, 0.2467], ["Be", 0.7381, 0.9941, 0.6126], ["O", 0.1491, 0.9021, 0.5785], ["O", 0.4557, 0.6864, 0.6735], ["O", 0.3796, 0.2632, 0.494], ["O", 0.2389, 0.7986, 0.5132], ["Be", 0.6776, 0.1445, 0.5547], ["Be", 0.0221, 0.5505, 0.5627], ["O", 0.4096, 0.8448, 0.4481], ["Be", 0.2927, 0.2941, 0.6539], ["O", 0.6724, 0.7646, 0.8426], ["O", 0.923, 0.4301, 0.7306], ["O", 0.8125, 0.6932, 0.3484], ["Be", 0.82, 0.235, 0.6423], ["Be", 0.4304, 0.7197, 0.8125], ["Be", 0.0394, 0.9067, 0.836], ["O", 0.7273, 0.8735, 0.3588], ["O", 0.3401, 0.6356, 0.7683], ["Be", 0.8142, 0.5739, 0.3683], ["H", 0.6349, 0.9607, 0.2599], ["H", 0.7908, 0.8576, 0.2384], ["H", 0.535, 0.5954, 0.298], ["H", 0.092, 0.2664, 0.2713], ["H", 0.6261, 0.3484, 0.9049], ["H", 0.5127, 0.0703, 0.88], ["H", 0.3614, 0.5486, 0.8594], ["H", 0.3967, 0.0866, 0.8697]]}, "structure_after_r2scan": {"lattice_angstrom": [[12.271, 0.0, 0.0], [-6.135, 10.627, 0.0], [0.0, 0.0, 24.372]], "sites_fractional": [["Mo", 0.1535, 0.7448, 0.0683], ["Te", 0.8424, 0.43, 0.0037], ["Te", 0.84, 0.4302, 0.1371], ["Mo", 0.3356, 0.1116, 0.0695], ["Te", 0.0031, 0.7616, 0.9915], ["Te", 0.0041, 0.7629, 0.146], ["Mo", 0.1545, 0.2467, 0.0686], ["Te", 0.8389, 0.9311, 0.0006], ["Te", 0.8397, 0.9337, 0.1336], ["Mo", 0.3391, 0.6152, 0.0693], ["Te", 0.0069, 0.2653, 0.9908], ["Te", 0.0042, 0.2622, 0.146], ["Mo", 0.5241, 0.9311, 0.068], ["Te", 0.1724, 0.5962, 0.9913], ["Te", 0.1717, 0.5966, 0.1467], ["Mo", 0.5174, 0.4302, 0.0706], ["Te", 0.1712, 0.0966, 0.9914], ["Te", 0.1693, 0.0963, 0.1465], ["Mo", 0.6557, 0.7492, 0.0688], ["Te", 0.3371, 0.4311, 0.0024], ["Te", 0.335, 0.4304, 0.1371], ["Mo", 0.839, 0.1155, 0.0674], ["Te", 0.5057, 0.7646, 0.9913], ["Te", 0.5067, 0.7648, 0.1465], ["Mo", 0.6561, 0.2479, 0.0699], ["Te", 0.3375, 0.9293, 0.0007], ["Te", 0.3394, 0.9281, 0.131], ["Mo", 0.8383, 0.6117, 0.0694], ["Te", 0.5019, 0.2639, 0.9951], ["Te", 0.5034, 0.2627, 0.147], ["Mo", 0.0217, 0.93, 0.0685], ["Te", 0.6694, 0.5954, 0.9941], ["Te", 0.6712, 0.5977, 0.1464], ["Mo", 0.0238, 0.4301, 0.0696], ["Te", 0.6719, 0.0998, 0.9909], ["Te", 0.6735, 0.0973, 0.146], ["O", 0.2169, 0.7239, 0.7995], ["Be", 0.802, 0.7691, 0.843], ["O", 0.9141, 0.8926, 0.8223], ["Be", 0.2063, 0.5946, 0.7901], ["Be", 0.7041, 0.0399, 0.4522], ["O", 0.3718, 0.1502, 0.3156], ["O", 0.9337, 0.5478, 0.3675], ["Be", 0.3525, 0.4517, 0.5699], ["O", 0.8388, 0.9731, 0.6463], ["Be", 0.0443, 0.8518, 0.6231], ["Be", 0.1181, 0.0889, 0.6201], ["O", 0.9064, 0.2622, 0.8116], ["Be", 0.0359, 0.9244, 0.3633], ["O", 0.8957, 0.7712, 0.6115], ["Be", 0.8697, 0.1491, 0.4979], ["O", 0.3344, 0.7907, 0.2526], ["Be", 0.3727, 0.9136, 0.4922], ["Be", 0.1369, 0.7825, 0.8023], ["Be", 0.1411, 0.2156, 0.4233], ["O", 0.9066, 0.8855, 0.5179], ["Be", 0.9513, 0.2192, 0.3392], ["Be", 0.7985, 0.2995, 0.4667], ["Be", 0.628, 0.224, 0.6342], ["Be", 0.4271, 0.0352, 0.7141], ["O", 0.763, 0.7963, 0.2603], ["O", 0.1579, 0.632, 0.597], ["O", 0.413, 0.3485, 0.7755], ["O", 0.7807, 0.3003, 0.4002], ["O", 0.0833, 0.9708, 0.6631], ["O", 0.3925, 0.2527, 0.6835], ["O", 0.1566, 0.3458, 0.4522], ["Be", 0.0274, 0.3123, 0.4245], ["Be", 0.2656, 0.6929, 0.5485], ["O", 0.5979, 0.9117, 0.2877], ["Be", 0.1015, 0.0878, 0.7077], ["Be", 0.4772, 0.0966, 0.5632], ["Be", 0.9508, 0.4228, 0.7958], ["Be", 0.7172, 0.9899, 0.3476], ["Be", 0.4986, 0.9205, 0.398], ["O", 0.9981, 0.1713, 0.3913], ["Be", 0.9108, 0.4146, 0.3787], ["Be", 0.6068, 0.5181, 0.3919], ["O", 0.4298, 0.9265, 0.7452], ["Be", 0.2165, 0.6956, 0.2859], ["O", 0.7425, 0.1163, 0.6047], ["Be", 0.4424, 0.3972, 0.7103], ["O", 0.4431, 0.0243, 0.264], ["O", 0.1713, 0.7096, 0.4076], ["O", 0.526, 0.1427, 0.6738], ["O", 0.0673, 0.7533, 0.6647], ["Be", 0.9893, 0.3597, 0.7016], ["Be", 0.4386, 0.3936, 0.4905], ["O", 0.5898, 0.4776, 0.4851], ["Be", 0.8644, 0.7837, 0.2972], ["Be", 0.7448, 0.4037, 0.8369], ["O", 0.2589, 0.4315, 0.3405], ["O", 0.8078, 0.6529, 0.8644], ["Be", 0.9184, 0.634, 0.8445], ["O", 0.0267, 0.4164, 0.5707], ["Be", 0.2681, 0.9835, 0.6083], ["Be", 0.0703, 0.1337, 0.524], ["Be", 0.1595, 0.8995, 0.6952], ["Be", 0.1649, 0.7037, 0.6517], ["O", 0.7027, 0.4189, 0.8976], ["Be", 0.9427, 0.0426, 0.424], ["O", 0.3517, 0.0234, 0.4611], ["O", 0.4342, 0.6263, 0.8635], ["Be", 0.5336, 0.4657, 0.6129], ["O", 0.3694, 0.1168, 0.5872], ["O", 0.8122, 0.0097, 0.4655], ["Be", 0.5646, 0.6496, 0.6636], ["O", 0.8079, 0.6346, 0.5114], ["O", 0.3079, 0.3959, 0.705], ["O", 0.7778, 0.0038, 0.8052], ["Be", 0.5322, 0.3927, 0.8119], ["Be", 0.7043, 0.592, 0.6838], ["Be", 0.7876, 0.8837, 0.4986], ["Be", 0.3021, 0.5695, 0.3507], ["O", 0.4036, 0.8813, 0.3516], ["Be", 0.8818, 0.557, 0.4993], ["O", 0.1687, 0.1314, 0.5625], ["Be", 0.449, 0.8916, 0.2908], ["Be", 0.365, 0.2079, 0.7453], ["O", 0.3006, 0.9891, 0.6704], ["Be", 0.5364, 0.9658, 0.7857], ["O", 0.1017, 0.8813, 0.4727], ["O", 0.8042, 0.5486, 0.6821], ["O", 0.4705, 0.9719, 0.545], ["O", 0.0105, 0.3757, 0.37], ["O", 0.6534, 0.4607, 0.5915], ["Be", 0.2451, 0.0277, 0.7844], ["O", 0.5563, 0.2574, 0.4344], ["O", 0.1133, 0.7285, 0.3029], ["Be", 0.2141, 0.9688, 0.437], ["O", 0.6373, 0.0151, 0.3976], ["O", 0.179, 0.9947, 0.3788], ["Be", 0.6691, 0.638, 0.4765], ["O", 0.3988, 0.6415, 0.3985], ["Be", 0.549, 0.1782, 0.8007], ["O", 0.1178, 0.4449, 0.6757], ["Be", 0.824, 0.836, 0.6486], ["O", 0.9735, 0.0589, 0.7377], ["O", 0.4007, 0.7345, 0.5709], ["O", 0.6693, 0.7498, 0.5086], ["O", 0.4059, 0.1164, 0.7711], ["Be", 0.9111, 0.0911, 0.688], ["Be", 0.1277, 0.4209, 0.3246], ["O", 0.9319, 0.2998, 0.4736], ["Be", 0.7788, 0.7829, 0.3828], ["O", 0.3655, 0.4628, 0.5072], ["O", 0.5316, 0.854, 0.8181], ["Be", 0.3217, 0.0439, 0.2752], ["O", 0.7142, 0.7229, 0.6776], ["O", 0.6342, 0.11, 0.7976], ["O", 0.556, 0.5044, 0.6803], ["O", 0.0999, 0.4637, 0.8051], ["Be", 0.0552, 0.3212, 0.8114], ["O", 0.1473, 0.1929, 0.6602], ["O", 0.0443, 0.2935, 0.2873], ["O", 0.0673, 0.0876, 0.4641], ["O", 0.2803, 0.4985, 0.6081], ["Be", 0.076, 0.6505, 0.3577], ["Be", 0.1495, 0.6632, 0.4705], ["O", 0.1865, 0.8902, 0.7581], ["O", 0.6193, 0.2084, 0.3326], ["Be", 0.3237, 0.9035, 0.2338], ["Be", 0.4075, 0.1475, 0.6527], ["O", 0.9065, 0.217, 0.6841], ["Be", 0.6485, 0.3951, 0.4536], ["O", 0.929, 0.9033, 0.4065], ["O", 0.565, 0.5033, 0.8523], ["Be", 0.8275, 0.4338, 0.6986], ["O", 0.2142, 0.1278, 0.7512], ["Be", 0.8907, 0.9874, 0.7875], ["Be", 0.5586, 0.6256, 0.8524], ["Be", 0.1058, 0.8432, 0.2841], ["Be", 0.3183, 0.2048, 0.5548], ["O", 0.1618, 0.031, 0.8379], ["Be", 0.7784, 0.1359, 0.8037], ["O", 0.2568, 0.2358, 0.3861], ["Be", 0.3304, 0.3749, 0.3674], ["O", 0.53, 0.6119, 0.5955], ["Be", 0.6886, 0.5364, 0.8824], ["O", 0.6323, 0.8786, 0.5802], ["Be", 0.2724, 0.1328, 0.36], ["O", 0.9085, 0.5527, 0.5958], ["O", 0.6177, 0.3311, 0.804], ["Be", 0.5025, 0.872, 0.5688], ["O", 0.8851, 0.4962, 0.8275], ["O", 0.7246, 0.1425, 0.4951], ["O", 0.8051, 0.1323, 0.3299], ["Be", 0.2383, 0.4442, 0.6691], ["Be", 0.7222, 0.1808, 0.3564], ["Be", 0.4937, 0.1383, 0.3072], ["Be", 0.5989, 0.7399, 0.5612], ["Be", 0.6566, 0.8036, 0.3017], ["Be", 0.6462, 0.299, 0.383], ["Be", 0.7724, 0.4602, 0.617], ["O", 0.1599, 0.2752, 0.8063], ["Be", 0.277, 0.3454, 0.7668], ["O", 0.766, 0.3312, 0.6494], ["Be", 0.2545, 0.4688, 0.479], ["Be", 0.9249, 0.6523, 0.6413], ["O", 0.0192, 0.5934, 0.5008], ["O", 0.6073, 0.2065, 0.5713], ["Be", 0.137, 0.4903, 0.6121], ["O", 0.2651, 0.7296, 0.6943], ["O", 0.6924, 0.4589, 0.3883], ["Be", 0.008, 0.931, 0.4696], ["Be", 0.6929, 0.4943, 0.5311], ["Be", 0.6654, 0.8765, 0.8242], ["O", 0.9765, 0.1789, 0.5399], ["Be", 0.1558, 0.1426, 0.8067], ["Be", 0.4075, 0.6406, 0.6132], ["O", 0.1977, 0.5805, 0.3181], ["Be", 0.4299, 0.1752, 0.4622], ["O", 0.5405, 0.668, 0.3147], ["O", 0.0061, 0.8785, 0.3023], ["Be", 0.0054, 0.3174, 0.5304], ["Be", 0.5096, 0.6172, 0.3794], ["Be", 0.3057, 0.8054, 0.3951], ["Be", 0.3623, 0.6877, 0.7109], ["O", 0.4875, 0.1267, 0.8725], ["O", 0.3812, 0.3544, 0.5987], ["O", 0.4702, 0.4688, 0.3795], ["O", 0.0356, 0.7681, 0.8406], ["Be", 0.8684, 0.7595, 0.5466], ["Be", 0.1511, 0.8438, 0.522], ["Be", 0.29, 0.8147, 0.7472], ["O", 0.7676, 0.4163, 0.491], ["O", 0.655, 0.6601, 0.4133], ["Be", 0.3651, 0.6897, 0.4497], ["O", 0.2498, 0.5993, 0.4867], ["O", 0.2157, 0.9348, 0.2462], ["Be", 0.7419, 0.9892, 0.611], ["O", 0.1498, 0.8893, 0.5795], ["O", 0.4562, 0.679, 0.6741], ["O", 0.3835, 0.2504, 0.4978], ["O", 0.2411, 0.7912, 0.5121], ["Be", 0.6786, 0.1396, 0.5544], ["Be", 0.019, 0.5451, 0.5635], ["O", 0.4129, 0.8379, 0.4466], ["Be", 0.2924, 0.2855, 0.6548], ["O", 0.6714, 0.7569, 0.8416], ["O", 0.9228, 0.4229, 0.7316], ["O", 0.8134, 0.6877, 0.3433], ["Be", 0.8182, 0.2276, 0.6435], ["Be", 0.43, 0.7141, 0.8153], ["Be", 0.0392, 0.8986, 0.8366], ["O", 0.7324, 0.8717, 0.3545], ["O", 0.3432, 0.6303, 0.7699], ["Be", 0.8213, 0.5723, 0.3642], ["H", 0.6433, 0.9743, 0.2598], ["H", 0.8021, 0.8636, 0.2338], ["H", 0.5268, 0.6014, 0.29], ["H", 0.0951, 0.262, 0.2719], ["H", 0.6217, 0.3459, 0.9053], ["H", 0.5128, 0.0685, 0.8861], ["H", 0.3606, 0.5437, 0.8644], ["H", 0.3969, 0.0854, 0.8764]]}, "definitions": "The barrier for holes is the channel's valence edge less the insulator's, and that for electrons is the insulator's conduction edge less the channel's. By our own rule, the glass's valence edge passes over one filled level for every 20 anions, which in oxides usually puts it 0.2 to 0.7 eV under the highest, and with nitrogen can put it further. Its conduction edge passes over up to as many empty levels that are spread over fewer than ten atoms.", "run_times": ["r²SCAN and HSE06 on the channel in our DFT code, 2 runs (3 to 12 atoms): 17 to 235 s each on 16 vCPUs (AMD EPYC, Intel Xeon).", "melt, quench and vibrations of the glass with PET-MAD, 6 runs (152 atoms): 3,662 to 5,825 s each on 4 vCPUs (AMD EPYC).", "r²SCAN relaxation of the glass in our DFT code, 6 runs (152 atoms): 61 to 230 s each on 16 vCPUs (AMD EPYC, Intel Xeon).", "levels of the glass in our DFT code, once with HSE06 and twice with dielectric-dependent PBE0, 6 runs (152 atoms): 126 to 235 s each on 16 vCPUs (AMD EPYC, Intel Xeon).", "melt and quench of the film with PET-MAD, 16 runs (220 atoms): 1,526 to 5,645 s each on 4 vCPUs (AMD EPYC, Intel Xeon).", "relaxation of the sheet on the film with PET-MAD and D3, 16 runs (256 atoms): 835 to 1,435 s each on 4 vCPUs (AMD EPYC).", "r²SCAN+rVV10 relaxation of the stack in our DFT code, 16 runs (256 atoms): 81 to 168 s each on 16 vCPUs (AMD EPYC)."]}